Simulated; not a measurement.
{"step": "CH3CH2OH* → CH3CHOH* + H*", "face": "Ni(111)", "about": "Part of a network of reactions for the thermal atomic layer deposition of Ni on itself. The slab was cut from the crystal at rev-vdW-DF2's lattice (a = 3.497 Å), and is 6.1 Å thick, with its lowest 50% of atoms held. It's a magnet in rev-vdW-DF2, with up to 0.7 μB on an atom, and the learned potentials that proposed its structures take no spin. In rev-vdW-DF2's tests of this slab with Cl, CO and an adatom, a finer k-mesh than the energies' moved an energy of adsorption by up to 0.01 eV (0.8%), a wider cell (where the site was the same) by 0.007 eV (0.4%), and more held layers by 0.01 eV (0.6%), where the percentages are of those energies' mean size. r²SCAN+rVV10 makes the clean slab a stronger magnet than rev-vdW-DF2 does (0.81 μB an atom against 0.65), and can stand apart on it: counted from CH₄ and H₂, it puts a C atom 0.48 eV higher, against at most 0.13 on the pure metals without spin.", "method": "Plane-wave PAW DFT in our DFT code. rev-vdW-DF2 made the structures and vibrations, from starts that learned potentials proposed, and r²SCAN+rVV10, optB88-vdW and RPBE are single points on those structures. optB88-vdW is close kin to rev-vdW-DF2, so their agreement shows little, and RPBE has no dispersion, so it binds large fragments too weakly. A star marks what is adsorbed. Each fragment is alone in its cell on a clean face, where a film that grows is crowded and rough. Energies are electronic, with no zero-point energy unless they say so. The slab is Ni64, with its lowest 32 atoms held, in a cell of 0.85 nm² by 25 Å, with a dipole correction. Its k-mesh is 2×2 shifted for structures and 3×3 shifted for energies, which are extrapolated from a Gaussian smearing of 0.2 eV. Each energy had a search for lower electronic states. rev-vdW-DF2's also tested for a magnet, and the other methods have spin only where it found one. Wavenumbers are with the slab held still, so by the reduced mass the stretch of a bond to one of its atoms is too low, by up to about half where that atom is much the lighter. Reactants and products are each at their lowest found, and apart, from runs that aren't among those timed here. Free molecules and solids were relaxed in rev-vdW-DF2 too, in cells and meshes of their own, and each method has one cutoff for them and the slab. Atoms count as bonded within 1.22 times the sum of their covalent radii plus 0.1 Å, and hollows of different stacking aren't told apart.", "search": "The learned potential PET-MAD began 18 scans and 40 guesses with the bonds half made, and refined the lowest, which it also tried at 24 other places. Another learned potential climbed from 32 copies of the lowest tops. DFT tried 3 of the lowest paths, and a lower one may exist. Moves between sites and conformers are taken to be faster than the step. One calculator jumped between all these structures, which is the likely cause of any warning on its trajectory's energy.", "known_errors": ["Against 15 barriers of small molecules on Ru, Rh, Ir and NiAl, derived from measurements (three are those of functionals that match molecular beams, one of them RPBE), the mean absolute error was 0.41 eV (46% of the mean size) in rev-vdW-DF2, 0.50 (55%) in r²SCAN+rVV10, 0.35 (39%) in optB88-vdW and 0.16 (18%) in RPBE. On average rev-vdW-DF2 put the 7 from the gas 0.56 eV (77%) too low, the 5 splittings on the surface 0.29 eV (31%) too low and the 3 recombinations 0.28 eV (22%) too high. In rev-vdW-DF2, 29 differences between them of over 0.2 eV (0.87 on average) were 58% off, and 86% had the right sign. So rev-vdW-DF2 missed our pass mark (0.2 eV and 25%, with differences under 50% off and 85% right in sign). RPBE met it. Trends between faces are barely tested. No measured case had a halogen, a precursor or a large ligand, or was on Mo or a silicide.", "A random 162 steps were searched again on PET-MAD alone, about three times as hard and from another seed. In rev-vdW-DF2 its top was over 0.1 eV lower (about 14% of a typical barrier) in 24, and that much higher in 11. Only 10 of the lower ones were converged saddles that lead to the products, and those were at most 0.5 eV lower.", "As a test of the program alone, VASP made r²SCAN+rVV10 single points on the same structures for 1099 steps of smaller fragments without spin. Its barriers differed from our DFT code's by a mean 0.004 eV (0.6% of their mean size), and by at most 0.03."], "outcome": "The top is a saddle that was converged on DFT's forces, with a negative curvature along its mode. DFT relaxations from its two sides gave the structures before and after it. Those could stop at 0.05 eV/Å, so either may be a shelf and no true minimum.", "top_above_the_reactants_eV": {"rev-vdW-DF2": 0.77, "r²SCAN+rVV10": 0.95, "optB88-vdW": 0.87, "RPBE": 0.88, "range": "0.18 eV, 21% of their mean size (0.18 eV without RPBE)"}, "top_above_the_free_molecule_eV": {"rev-vdW-DF2": 0.11, "r²SCAN+rVV10": 0.12, "optB88-vdW": 0.14, "RPBE": 0.95, "range": "0.84 eV, 255% of their mean size (0.03 eV without RPBE)", "signs": "agree"}, "reaction_energy_eV": {"rev-vdW-DF2": 0.07, "r²SCAN+rVV10": 0.12, "optB88-vdW": 0.15, "RPBE": 0.38, "range": "0.31 eV, 172% of their mean size (0.08 eV without RPBE)", "signs": "agree"}, "rates": {"about": "By transition-state theory, at kT/h over the highest in free energy of the top and the two sides, with no tunnelling, diffusion or count of equivalent paths. Where two fragments meet, a constant is per site, and is to be multiplied by both coverages. The adsorbate's atoms vibrate harmonically on a rigid slab, with imaginary modes and those under 50 cm⁻¹ raised to that, which understates the entropy of what is loosely bound.", "°C": [200, 300, 400], "forward": {"rev-vdW-DF2_zero_point_change_to_the_top_eV": -0.19, "rev-vdW-DF2_prefactor_over_the_top_at_300_°C_per_s": "4.0e+12", "log10_rate_constant_per_s": {"rev-vdW-DF2": [6.4, 7.5, 8.3], "r²SCAN+rVV10": [4.4, 5.9, 6.9], "optB88-vdW": [5.3, 6.6, 7.6], "RPBE": [5.2, 6.5, 7.5], "range": [2.0, 1.6, 1.4], "range_without_RPBE": [2.0, 1.6, 1.4]}}, "backward": {"rev-vdW-DF2_zero_point_change_to_the_top_eV": -0.05, "rev-vdW-DF2_prefactor_over_the_top_at_300_°C_per_s": "5.1e+13", "log10_rate_constant_per_s": {"rev-vdW-DF2": [6.7, 8.0, 8.9], "r²SCAN+rVV10": [5.2, 6.8, 7.9], "optB88-vdW": [6.5, 7.8, 8.7], "RPBE": [8.8, 9.8, 10.4], "range": [3.6, 3.0, 2.5], "range_without_RPBE": [1.5, 1.2, 1.0]}}, "from_the_gas": {"about": "Of an ideal gas that is trapped at every collision, and then either leaves or takes this step, on 15 sites a nm².", "collisions_per_site_and_s_at_10_Pa": [12000.0, 11000.0, 10000.0], "log10_chance_per_collision": {"rev-vdW-DF2": [-3.5, -3.4, -3.3], "r²SCAN+rVV10": [-3.6, -3.5, -3.4], "optB88-vdW": [-3.8, -3.7, -3.5], "RPBE": [-12.5, -10.8, -9.6], "range": [9.0, 7.4, 6.3], "range_without_RPBE": [0.3, 0.3, 0.2]}}}, "in_rev-vdW-DF2": {"apart": {"CH3CH2OH*": "O to 1 Ni", "CH3CHOH*": "C to 1 Ni; O to 1 Ni", "H*": "H to 3 Ni"}, "along_the_path": {"before": {"eV_against_the_top_on_the_structures_mesh": -0.77, "parting_C5–H6_Å": 1.11, "bonded": "O to 1 Ni"}, "top": {"eV_against_the_top_on_the_structures_mesh": 0.0, "parting_C5–H6_Å": 1.6, "bonded": "C to 1 Ni; H to 1 Ni"}, "after": {"eV_against_the_top_on_the_structures_mesh": -0.41, "parting_C5–H6_Å": 2.51, "bonded": "C to 1 Ni; H to 3 Ni"}}, "at_the_top": {"bonds_to_the_slab_Å": {"C5–Ni(s)": [2.23], "H6–Ni(s)": [1.58]}, "own_bonds_Å": {"C1–H2": 1.1, "C1–H3": 1.1, "C1–H4": 1.1, "C1–C5": 1.5, "C5–H7": 1.11, "C5–O8": 1.37, "O8–H9": 0.99}, "bader_charge_e": -0.01, "bader_charges_e": {"C1": 0.04, "H2": 0.02, "H3": 0.03, "H4": 0.03, "C5": 0.47, "H6": -0.12, "H7": 0.06, "O8": -1.07, "H9": 0.54}, "work_function_eV": {"clean": 5.33, "with_it": 4.79}, "d_band_centre_of_the_bonded_atoms_when_clean_eV": -1.46, "moment_of_the_cell_μB": {"clean": 41.45, "with_it": 40.83}, "largest_move_of_a_slab_atom_Å": 0.16, "wavenumbers_cm-1": "786i 56 62 79 164 170 240 372 429 502 594 837 894 1006 1067 1152 1234 1337 1366 1417 1431 1569 2876 2934 3003 3027 3382", "structure_Å": "C1 0.00 0.00 3.28; H2 0.24 -1.00 2.89; H3 -1.09 0.11 3.35; H4 0.43 0.11 4.29; C5 0.59 1.06 2.39; H6 -0.36 0.61 1.18; H7 1.68 0.93 2.21; O8 0.24 2.31 2.80; H9 0.74 2.98 2.28; Ni(s) 0.77 1.07 0.16"}}, "notes": ["No barrier was sought between the gas and its adsorbed state."], "run_times": ["a search for a fragment's poses with the learned potential PET-MAD (73 atoms): 750 s on 16 vCPUs (Intel Xeon).", "a search for a step's saddles with the learned potential PET-MAD (73 atoms): 1,775 s on 16 vCPUs (Intel Xeon).", "rev-vdW-DF2 search for a saddle and its ends in our DFT code, with the learned potential PET-MAD choosing the steps (73 atoms): 4,551 s on 16 vCPUs (Intel Xeon).", "rev-vdW-DF2 relaxation of a slab in our DFT code (64 atoms): 78 s on 16 vCPUs (AMD EPYC).", "rev-vdW-DF2 single point on a slab in our DFT code, with a search for lower electronic states, 3 runs (64 to 73 atoms): 123 to 470 s each on 16 vCPUs (AMD EPYC, Intel Xeon).", "r²SCAN+rVV10 single point on a slab in our DFT code, with a search for lower electronic states, 2 runs (64 to 73 atoms): 859 to 1,067 s each on 16 vCPUs (AMD EPYC, Intel Xeon).", "optB88-vdW single point on a slab in our DFT code, with a search for lower electronic states, 2 runs (64 to 73 atoms): 216 to 463 s each on 16 vCPUs (AMD EPYC, Intel Xeon).", "RPBE single point on a slab in our DFT code, with a search for lower electronic states, 2 runs (64 to 73 atoms): 187 to 275 s each on 16 vCPUs (AMD EPYC, Intel Xeon).", "searches for saddles and their ends with a learned potential, and not DFT (73 atoms): 10 s on one shared H100.", "rev-vdW-DF2 force constants of an adsorbate by finite differences in our DFT code, 2 runs (73 atoms): 593 to 908 s each on 16 vCPUs (AMD EPYC)."]}